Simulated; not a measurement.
{"formula": "DySbI6", "space_group": "C2", "property": "effective masses", "method": {"name": "r²SCAN+rVV10 without spin–orbit coupling or phonons, as the bare bands' conductivity masses, averaged over each edge's carriers at 300 K", "program": "Our DFT code and BoltzTraP2 26.3.1", "known_error": "We have no test with 4f electrons in the core, and in our tests against HSE06 with spin–orbit coupling, r²SCAN's mean masses were 8% off for the electrons of 12 semiconductors and 13% off for the holes of nine, which were mostly too light."}, "notes": ["The layers lie in the ab plane.", "A carrier's mass is the harmonic mean over directions.", "The distance to the next band is the least at one k-point, among the states within 0.1 eV of the edge.", "Spin–orbit coupling on its heavy atoms can change the masses markedly.", "Real 4f levels, which are left out, can lie within the gap, and then take the place of a band edge.", "Coordinates of k are in the reciprocal axes of the conventional cell.", "The remaining notes are on the crystal's structure and ground state.", "Dy is calculated as trivalent, with its 4f electrons held in the core, so their moment and levels are left out. Its PAW file is pslibrary's, regenerated with an added f projector that was set by agreement with VASP.", "The gap in r²SCAN+rVV10 is usually too narrow, but the 4f levels that are left out, above all Pr's and Tb's, can really lie inside a wide gap, and make the real one narrower still.", "With spin–orbit coupling a gap in r²SCAN+rVV10 is usually too narrow, so it needn't be nearer the real one than the gap without.", "The ground state's values with spin–orbit coupling are our DFT code's without it, plus the changes that VASP finds in r²SCAN, since our DFT code can't add it with our PAW files that hold 4f electrons in the core."], "caution": "The crystal's structure or ground state is in some doubt; see the notes after the results.", "structure": {"cell": {"a": 7.477, "b": 12.943, "c": 7.371, "beta": 109.62}, "sites": [["Dy", "2a", 0, 0, 0], ["Sb", "2a", 0, 0.6667, 0], ["I", "4c", 0.2418, 0.8341, 0.2547], ["I", "4c", 0.2474, 0.0031, 0.7495], ["I", "4c", 0.2481, 0.6635, 0.7498]], "relaxed_in": "r²SCAN+rVV10", "starting_structure": "a calculated one from the Open Quantum Materials Database"}, "values": {"electron_mass_mₑ": 1.2, "electron_masses_by_direction_mₑ": {"at 5° from [101]": 0.58, "along b": 2.2, "at 4° from [10−1]": 3.3}, "electron_mass_within_layers_mₑ": 1.8, "electron_density_of_states_mass_mₑ": 2.4, "effective_density_of_conduction_states_at_300_K_per_cm3": 9.3e+19, "conduction_bottom_at": "zone-boundary point k = (0.5, 0.5, −0.5)", "distance_to_the_next_conduction_band_eV": 0.19, "hole_mass_mₑ": 1.2, "hole_masses_by_direction_mₑ": {"at 7° from the normal to the bc plane": 0.8, "at 7° from c": 1.5, "along b": 1.9}, "hole_mass_within_layers_mₑ": 1.1, "hole_density_of_states_mass_mₑ": 3.1, "effective_density_of_valence_states_at_300_K_per_cm3": 1.4e+20, "valence_top_at": "near k = (0.21, 0.21, 0.18)", "distance_to_the_next_valence_band_eV": 0.32}, "ground_state": {"method": "r²SCAN+rVV10", "program": "our DFT code", "energy_above_hull_meV_per_atom": 3, "magnetic_order_without_4f_moments": "none"}, "notes_on_the_results": {"notes": ["The remaining notes are on the crystal's structure and ground state.", "The ground state's band edges weren't searched for again with spin–orbit coupling, so its gap with that may be too wide."]}, "run_times": {"this_property": ["Our DFT code, r²SCAN+rVV10 single point with band energies, 5 runs (8 atoms, 3×3×3 k-mesh): from 11 s (bands at 264 k-points) to 29 s (bands at 320 k-points) on 16 vCPUs, summing to 1.7 min.", "Our DFT code, r²SCAN+rVV10 single point with band energies (8 atoms, 3×3×3 k-mesh, bands at 1 k-point): 13 s on 4 vCPUs (Intel Xeon).", "BoltzTraP2, band interpolation and Boltzmann transport (8 atoms, 5 bands, 578 irreducible k-points): 6 s on 4 vCPUs (AMD EPYC).", "Together these used 29 vCPU-minutes."]}}